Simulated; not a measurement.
{"material": "amorphous La₀.₅Y₀.₅O₁.₀₉N₀.₂₇ on 4H-SiC", "family": "amorphous insulators on GaN and silicon carbide", "design": {"channel": "4H-SiC", "host": "La", "guest": "Y", "share": 0.5, "nitrogen": 0.2}, "what": "one periodic stack of partly crystallised La₀.₅Y₀.₅O₁.₀₉N₀.₂₇ and 4H-SiC(0001), with two interfaces", "formula": "La19Y19C120H24N12O51Si120", "method": "Quenched from the melt with the learned potential PET-MAD, and partly relaxed in r²SCAN with the channel's inner planes held. The barriers use this stack's line-up, HSE06 edges for the channel, and dielectric-dependent PBE0 edges for the vibrating glass. The channel is two mirrored halves, whose backs are capped with hydrogen and face each other across a gap.", "check_against_measurements": {"summary": "Barriers for holes were compared with 18 photoemission values from three groups, mostly of simple oxides on GaN. A change of insulator within one group's values was 0.63 eV off, against 1.03 eV for predicting no change, but among the metal oxides alone it was hardly better than predicting no change. Barriers for electrons failed the same check (1.6 eV off, no better than no change), and oxynitrides, the interface's own dipole and the other properties are unchecked.", "properties": {"barrier for holes": {"bar": "missed, with an error in a change of 0.63 eV, where 0.5 was allowed and predicting no change gives 1.03", "least_change_taken_as_resolved": "0.65 eV"}}, "failed": {"barrier for electrons": "an error in a change of 1.63 eV, against a bar of 0.50 and 1.60 for predicting no change"}}, "known_limit": "Against 12 measured cases on GaN and SiC, ten of this method's conduction edges were within about 0.8 eV, as often high as low. MgO's was about 3 eV too low, and that of an oxide of Al and Ti 1.5 eV too high. So a change in the barrier for electrons between insulators was no better than predicting none.", "caveats": ["By our own rule, a cell is partly crystallised if its cations' strongest Bragg peak is over half a perfect crystal's. Glassy ones have 0.15 to 0.4 of it, and some lie between.", "The hybrid's gaps of these glasses can miss those of real films by about 2 eV either way. Silica's is 9.9 eV against a measured 8.9 (Afanas'ev and Stesmans, 2000), and MgO's barriers on GaN are 2.3 eV for holes and 0.1 for electrons, against a measured 1.2 and 2.8 (Supardan and colleagues, 2019)."], "quench_ps": 13.8, "partly_crystallised": true, "strongest_bragg_peak_of_the_cations": 0.603, "barriers_ev": {"electrons": -0.233, "holes": 0.656}, "r2scan_gap_at_one_k_point_ev": 1.517, "largest_force_left_ev_angstrom": 0.103, "structure_from_learned_potential": {"lattice_angstrom": [[9.228, 5.328, 0.0], [-9.228, 5.328, 0.0], [0.0, 0.0, 47.529]], "sites_fractional": [["Si", 0.0052, 0.5041, 0.5768], ["Si", 0.1636, 0.8381, 0.5796], ["Si", 0.0001, 0.0107, 0.577], ["Si", 0.1727, 0.3407, 0.5761], ["Si", 0.3349, 0.676, 0.5766], ["Si", 0.327, 0.1699, 0.576], ["Si", 0.5008, 0.5033, 0.5719], ["Si", 0.6678, 0.8371, 0.5796], ["Si", 0.4966, 0.0038, 0.5777], ["Si", 0.6568, 0.3288, 0.5757], ["Si", 0.8299, 0.6652, 0.5797], ["Si", 0.8331, 0.1765, 0.5786], ["C", 0.1671, 0.6734, 0.5637], ["C", 0.3298, 0.0024, 0.5642], ["C", 0.1653, 0.172, 0.5622], ["C", 0.3354, 0.5084, 0.5625], ["C", 0.5022, 0.8391, 0.5641], ["C", 0.4955, 0.3342, 0.5619], ["C", 0.669, 0.6715, 0.5637], ["C", 0.8311, 0.0057, 0.5644], ["C", 0.6635, 0.1673, 0.5631], ["C", 0.8317, 0.4987, 0.5648], ["C", 0.997, 0.8367, 0.5653], ["C", 0.0032, 0.3378, 0.5635], ["Si", 0.1667, 0.6683, 0.524], ["Si", 0.3322, 0.9996, 0.5243], ["Si", 0.1658, 0.167, 0.5233], ["Si", 0.3336, 0.5015, 0.523], ["Si", 0.5009, 0.8348, 0.5243], ["Si", 0.4993, 0.3331, 0.5227], ["Si", 0.6678, 0.6682, 0.5238], ["Si", 0.8324, 0.0009, 0.5246], ["Si", 0.6663, 0.1662, 0.5238], ["Si", 0.8334, 0.5, 0.5244], ["Si", 0.9994, 0.8337, 0.5249], ["Si", 0.0001, 0.3336, 0.524], ["C", 0.1667, 0.5, 0.5105], ["C", 0.3333, 0.8333, 0.5105], ["C", 0.1667, 1.0, 0.5105], ["C", 0.3333, 0.3333, 0.5105], ["C", 0.5, 0.6667, 0.5105], ["C", 0.5, 0.1667, 0.5105], ["C", 0.6667, 0.5, 0.5105], ["C", 0.8333, 0.8333, 0.5105], ["C", 0.6667, 1.0, 0.5105], ["C", 0.8333, 0.3333, 0.5105], ["C", 0.0, 0.6667, 0.5105], ["C", 0.0, 0.1667, 0.5105], ["Si", 0.1667, 0.5, 0.4706], ["Si", 0.3333, 0.8333, 0.4706], ["Si", 0.1667, 1.0, 0.4706], ["Si", 0.3333, 0.3333, 0.4706], ["Si", 0.5, 0.6667, 0.4706], ["Si", 0.5, 0.1667, 0.4706], ["Si", 0.6667, 0.5, 0.4706], ["Si", 0.8333, 0.8333, 0.4706], ["Si", 0.6667, 1.0, 0.4706], ["Si", 0.8333, 0.3333, 0.4706], ["Si", 0.0, 0.6667, 0.4706], ["Si", 0.0, 0.1667, 0.4706], ["C", 0.1667, 0.6667, 0.4574], ["C", 0.3333, 0.0, 0.4574], ["C", 0.1667, 0.1667, 0.4574], ["C", 0.3333, 0.5, 0.4574], ["C", 0.5, 0.8333, 0.4574], ["C", 0.5, 0.3333, 0.4574], ["C", 0.6667, 0.6667, 0.4574], ["C", 0.8333, 0.0, 0.4574], ["C", 0.6667, 0.1667, 0.4574], ["C", 0.8333, 0.5, 0.4574], ["C", 0.0, 0.8333, 0.4574], ["C", 0.0, 0.3333, 0.4574], ["Si", 0.1667, 0.6667, 0.4176], ["Si", 0.3333, 0.0, 0.4176], ["Si", 0.1667, 0.1667, 0.4176], ["Si", 0.3333, 0.5, 0.4176], ["Si", 0.5, 0.8333, 0.4176], ["Si", 0.5, 0.3333, 0.4176], ["Si", 0.6667, 0.6667, 0.4176], ["Si", 0.8333, 0.0, 0.4176], ["Si", 0.6667, 0.1667, 0.4176], ["Si", 0.8333, 0.5, 0.4176], ["Si", 0.0, 0.8333, 0.4176], ["Si", 0.0, 0.3333, 0.4176], ["C", 1.0, 0.5, 0.4045], ["C", 0.1667, 0.8333, 0.4045], ["C", 0.0, 0.0, 0.4045], ["C", 0.1667, 0.3333, 0.4045], ["C", 0.3333, 0.6667, 0.4045], ["C", 0.3333, 0.1667, 0.4045], ["C", 0.5, 0.5, 0.4045], ["C", 0.6667, 0.8333, 0.4045], ["C", 0.5, 1.0, 0.4045], ["C", 0.6667, 0.3333, 0.4045], ["C", 0.8333, 0.6667, 0.4045], ["C", 0.8333, 0.1667, 0.4045], ["Si", 1.0, 0.5, 0.3647], ["Si", 0.1667, 0.8333, 0.3647], ["Si", 0.0, 0.0, 0.3647], ["Si", 0.1667, 0.3333, 0.3647], ["Si", 0.3333, 0.6667, 0.3647], ["Si", 0.3333, 0.1667, 0.3647], ["Si", 0.5, 0.5, 0.3647], ["Si", 0.6667, 0.8333, 0.3647], ["Si", 0.5, 1.0, 0.3647], ["Si", 0.6667, 0.3333, 0.3647], ["Si", 0.8333, 0.6667, 0.3647], ["Si", 0.8333, 0.1667, 0.3647], ["C", 0.1667, 0.6667, 0.3514], ["C", 0.3333, 0.0, 0.3514], ["C", 0.1667, 0.1667, 0.3514], ["C", 0.3333, 0.5, 0.3514], ["C", 0.5, 0.8333, 0.3514], ["C", 0.5, 0.3333, 0.3514], ["C", 0.6667, 0.6667, 0.3514], ["C", 0.8333, 0.0, 0.3514], ["C", 0.6667, 0.1667, 0.3514], ["C", 0.8333, 0.5, 0.3514], ["C", 0.0, 0.8333, 0.3514], ["C", 0.0, 0.3333, 0.3514], ["H", 0.1667, 0.6667, 0.3289], ["H", 0.3333, 0.0, 0.3289], ["H", 0.1667, 0.1667, 0.3289], ["H", 0.3333, 0.5, 0.3289], ["H", 0.5, 0.8333, 0.3289], ["H", 0.5, 0.3333, 0.3289], ["H", 0.6667, 0.6667, 0.3289], ["H", 0.8333, 0.0, 0.3289], ["H", 0.6667, 0.1667, 0.3289], ["H", 0.8333, 0.5, 0.3289], ["H", 0.0, 0.8333, 0.3289], ["H", 0.0, 0.3333, 0.3289], ["Si", 0.0043, 0.5039, 0.9992], ["Si", 0.1714, 0.8323, 0.0007], ["Si", 0.0019, 0.9996, 0.0001], ["Si", 0.1671, 0.3383, 0.0], ["Si", 0.3418, 0.6682, 0.0011], ["Si", 0.3317, 0.1664, 0.9992], ["Si", 0.4991, 0.5006, 0.999], ["Si", 0.6699, 0.8329, 0.0025], ["Si", 0.502, 0.9988, 0.9988], ["Si", 0.6689, 0.3332, 0.9954], ["Si", 0.8328, 0.6662, 0.0002], ["Si", 0.8291, 0.1571, 0.9967], ["C", 0.1712, 0.6665, 0.0137], ["C", 0.3363, 0.0013, 0.0128], ["C", 0.1668, 0.1681, 0.0131], ["C", 0.3353, 0.5001, 0.0141], ["C", 0.5039, 0.8368, 0.0144], ["C", 0.5016, 0.333, 0.0116], ["C", 0.6665, 0.6643, 0.0139], ["C", 0.8372, 0.9999, 0.0138], ["C", 0.6672, 0.1666, 0.0115], ["C", 0.834, 0.4996, 0.0121], ["C", 0.0021, 0.8325, 0.0132], ["C", 0.9958, 0.3314, 0.0122], ["Si", 0.1672, 0.6662, 0.053], ["Si", 0.3345, 0.0007, 0.0526], ["Si", 0.1667, 0.1671, 0.0527], ["Si", 0.3336, 0.4997, 0.0531], ["Si", 0.5012, 0.8345, 0.0534], ["Si", 0.5007, 0.3331, 0.0518], ["Si", 0.6664, 0.6663, 0.0532], ["Si", 0.8338, 0.0003, 0.053], ["Si", 0.6669, 0.1672, 0.0517], ["Si", 0.8328, 0.499, 0.0522], ["Si", 0.0002, 0.8331, 0.0529], ["Si", 0.9984, 0.3325, 0.0521], ["C", 0.1667, 0.5, 0.0661], ["C", 0.3333, 0.8333, 0.0661], ["C", 0.1667, 1.0, 0.0661], ["C", 0.3333, 0.3333, 0.0661], ["C", 0.5, 0.6667, 0.0661], ["C", 0.5, 0.1667, 0.0661], ["C", 0.6667, 0.5, 0.0661], ["C", 0.8333, 0.8333, 0.0661], ["C", 0.6667, 1.0, 0.0661], ["C", 0.8333, 0.3333, 0.0661], ["C", 0.0, 0.6667, 0.0661], ["C", 0.0, 0.1667, 0.0661], ["Si", 0.1667, 0.5, 0.106], ["Si", 0.3333, 0.8333, 0.106], ["Si", 0.1667, 1.0, 0.106], ["Si", 0.3333, 0.3333, 0.106], ["Si", 0.5, 0.6667, 0.106], ["Si", 0.5, 0.1667, 0.106], ["Si", 0.6667, 0.5, 0.106], ["Si", 0.8333, 0.8333, 0.106], ["Si", 0.6667, 1.0, 0.106], ["Si", 0.8333, 0.3333, 0.106], ["Si", 0.0, 0.6667, 0.106], ["Si", 0.0, 0.1667, 0.106], ["C", 0.1667, 0.6667, 0.1192], ["C", 0.3333, 0.0, 0.1192], ["C", 0.1667, 0.1667, 0.1192], ["C", 0.3333, 0.5, 0.1192], ["C", 0.5, 0.8333, 0.1192], ["C", 0.5, 0.3333, 0.1192], ["C", 0.6667, 0.6667, 0.1192], ["C", 0.8333, 0.0, 0.1192], ["C", 0.6667, 0.1667, 0.1192], ["C", 0.8333, 0.5, 0.1192], ["C", 0.0, 0.8333, 0.1192], ["C", 0.0, 0.3333, 0.1192], ["Si", 0.1667, 0.6667, 0.1589], ["Si", 0.3333, 0.0, 0.1589], ["Si", 0.1667, 0.1667, 0.1589], ["Si", 0.3333, 0.5, 0.1589], ["Si", 0.5, 0.8333, 0.1589], ["Si", 0.5, 0.3333, 0.1589], ["Si", 0.6667, 0.6667, 0.1589], ["Si", 0.8333, 0.0, 0.1589], ["Si", 0.6667, 0.1667, 0.1589], ["Si", 0.8333, 0.5, 0.1589], ["Si", 0.0, 0.8333, 0.1589], ["Si", 0.0, 0.3333, 0.1589], ["C", 1.0, 0.5, 0.1721], ["C", 0.1667, 0.8333, 0.1721], ["C", 0.0, 0.0, 0.1721], ["C", 0.1667, 0.3333, 0.1721], ["C", 0.3333, 0.6667, 0.1721], ["C", 0.3333, 0.1667, 0.1721], ["C", 0.5, 0.5, 0.1721], ["C", 0.6667, 0.8333, 0.1721], ["C", 0.5, 1.0, 0.1721], ["C", 0.6667, 0.3333, 0.1721], ["C", 0.8333, 0.6667, 0.1721], ["C", 0.8333, 0.1667, 0.1721], ["Si", 1.0, 0.5, 0.2119], ["Si", 0.1667, 0.8333, 0.2119], ["Si", 0.0, 0.0, 0.2119], ["Si", 0.1667, 0.3333, 0.2119], ["Si", 0.3333, 0.6667, 0.2119], ["Si", 0.3333, 0.1667, 0.2119], ["Si", 0.5, 0.5, 0.2119], ["Si", 0.6667, 0.8333, 0.2119], ["Si", 0.5, 1.0, 0.2119], ["Si", 0.6667, 0.3333, 0.2119], ["Si", 0.8333, 0.6667, 0.2119], ["Si", 0.8333, 0.1667, 0.2119], ["C", 0.1667, 0.6667, 0.2252], ["C", 0.3333, 0.0, 0.2252], ["C", 0.1667, 0.1667, 0.2252], ["C", 0.3333, 0.5, 0.2252], ["C", 0.5, 0.8333, 0.2252], ["C", 0.5, 0.3333, 0.2252], ["C", 0.6667, 0.6667, 0.2252], ["C", 0.8333, 0.0, 0.2252], ["C", 0.6667, 0.1667, 0.2252], ["C", 0.8333, 0.5, 0.2252], ["C", 0.0, 0.8333, 0.2252], ["C", 0.0, 0.3333, 0.2252], ["H", 0.1667, 0.6667, 0.2477], ["H", 0.3333, 0.0, 0.2477], ["H", 0.1667, 0.1667, 0.2477], ["H", 0.3333, 0.5, 0.2477], ["H", 0.5, 0.8333, 0.2477], ["H", 0.5, 0.3333, 0.2477], ["H", 0.6667, 0.6667, 0.2477], ["H", 0.8333, 0.0, 0.2477], ["H", 0.6667, 0.1667, 0.2477], ["H", 0.8333, 0.5, 0.2477], ["H", 0.0, 0.8333, 0.2477], ["H", 0.0, 0.3333, 0.2477], ["La", 0.3844, 0.1682, 0.7755], ["O", 0.0088, 0.035, 0.6111], ["O", 0.2126, 0.4439, 0.7973], ["Y", 0.4837, 0.8874, 0.8793], ["O", 0.4427, 0.7592, 0.8406], ["O", 0.4923, 0.0087, 0.6123], ["Y", 0.0795, 0.8657, 0.8152], ["La", 0.4773, 0.598, 0.6353], ["O", 0.4938, 0.1011, 0.8703], ["La", 0.033, 0.2918, 0.6423], ["O", 0.7957, 0.1828, 0.8333], ["O", 0.5814, 0.201, 0.7335], ["O", 0.5073, 0.5143, 0.9653], ["O", 0.1901, 0.6265, 0.7399], ["O", 0.236, 0.794, 0.6858], ["O", 0.1847, 0.7382, 0.8023], ["O", 0.3183, 0.1471, 0.6917], ["O", 0.8192, 0.347, 0.8943], ["O", 0.595, 0.0962, 0.6744], ["O", 0.93, 0.911, 0.7193], ["La", 0.0117, 0.8286, 0.9353], ["O", 0.848, 0.1548, 0.722], ["O", 0.6234, 0.3118, 0.6095], ["O", 0.3705, 0.683, 0.9678], ["O", 0.7044, 0.934, 0.7714], ["La", 0.5708, 0.4836, 0.706], ["Y", 0.8071, 0.4577, 0.6332], ["Y", 0.6391, 0.9084, 0.9434], ["O", 0.6344, 0.3952, 0.6685], ["La", 0.2892, 0.4531, 0.8914], ["Y", 0.7257, 0.921, 0.705], ["Y", 0.1475, 0.1905, 0.9379], ["O", 0.4992, 0.9842, 0.9639], ["Y", 0.8649, 0.8641, 0.8754], ["La", 0.6326, 0.2596, 0.835], ["N", 0.8342, 0.2006, 0.6141], ["La", 0.2589, 0.0693, 0.8731], ["O", 0.4515, 0.733, 0.9128], ["La", 0.196, 0.5819, 0.8329], ["O", 0.2989, 0.9155, 0.9097], ["O", 0.9593, 0.4615, 0.6667], ["La", 0.4415, 0.1644, 0.6445], ["O", 0.0185, 0.5102, 0.6115], ["La", 0.466, 0.1445, 0.9311], ["N", 0.8203, 0.6724, 0.9034], ["La", 0.1316, 0.1637, 0.7125], ["Y", 0.3422, 0.6455, 0.7027], ["O", 0.8253, 0.6703, 0.9658], ["N", 0.6738, 0.3359, 0.959], ["O", 0.2888, 0.4243, 0.7204], ["N", 0.815, 0.6505, 0.6154], ["La", 0.8325, 0.5181, 0.7821], ["Y", 0.8861, 0.3303, 0.9392], ["Y", 0.1243, 0.4012, 0.7568], ["Y", 0.9142, 0.9467, 0.7667], ["O", 0.2783, 0.9417, 0.747], ["O", 0.5976, 0.3604, 0.7926], ["La", 0.896, 0.8587, 0.6409], ["Y", 0.9022, 0.2117, 0.8758], ["O", 0.0169, 0.52, 0.9647], ["N", 0.3511, 0.2804, 0.9066], ["O", 0.8602, 0.503, 0.8321], ["O", 0.3172, 0.1583, 0.9648], ["O", 0.1691, 0.3517, 0.9664], ["O", 0.5314, 0.0549, 0.7929], ["Y", 0.7131, 0.142, 0.7604], ["O", 0.3211, 0.1801, 0.6097], ["N", 0.7275, 0.9751, 0.8852], ["O", 0.1611, 0.8343, 0.6141], ["N", 0.9186, 0.9628, 0.819], ["O", 0.963, 0.771, 0.7723], ["O", 0.1337, 0.3255, 0.8541], ["Y", 0.1781, 0.6761, 0.6426], ["N", 0.6661, 0.8259, 0.6157], ["Y", 0.118, 0.2046, 0.8143], ["O", 0.0454, 0.8183, 0.8593], ["La", 0.2373, 0.6937, 0.9339], ["O", 0.0407, 0.01, 0.9029], ["N", 0.8114, 0.1252, 0.9612], ["Y", 0.6703, 0.0152, 0.6376], ["O", 0.2015, 0.361, 0.6098], ["O", 0.5015, 0.8683, 0.7239], ["O", 0.0033, 0.9966, 0.9657], ["La", 0.3722, 0.8159, 0.771], ["La", 0.7868, 0.3217, 0.7007], ["O", 0.9006, 0.3564, 0.7676], ["Y", 0.4172, 0.0107, 0.7074], ["N", 0.5771, 0.6823, 0.6855], ["La", 0.0492, 0.7453, 0.725], ["O", 0.1772, 0.8285, 0.9668], ["O", 0.2694, 0.5477, 0.6612], ["O", 0.3382, 0.68, 0.611], ["N", 0.1173, 0.1685, 0.7622], ["O", 0.1449, 0.5965, 0.8824], ["La", 0.6871, 0.9441, 0.8212], ["O", 0.8078, 0.5388, 0.7249], ["Y", 0.9287, 0.5779, 0.8752], ["Y", 0.6578, 0.5167, 0.9366], ["O", 0.8544, 0.0349, 0.6663], ["O", 0.0658, 0.3143, 0.9124], ["N", 0.2607, 0.1053, 0.8197]]}, "structure_after_r2scan": {"lattice_angstrom": [[9.228, 5.328, 0.0], [-9.228, 5.328, 0.0], [0.0, 0.0, 47.529]], "sites_fractional": [["Si", 0.0038, 0.5011, 0.5768], ["Si", 0.1639, 0.8359, 0.5796], ["Si", 0.9997, 0.0074, 0.5771], ["Si", 0.1706, 0.3365, 0.576], ["Si", 0.335, 0.6745, 0.5767], ["Si", 0.3266, 0.1685, 0.5763], ["Si", 0.5006, 0.5009, 0.5672], ["Si", 0.6664, 0.8337, 0.5794], ["Si", 0.497, 0.0013, 0.5774], ["Si", 0.6577, 0.3262, 0.5756], ["Si", 0.8287, 0.6596, 0.5797], ["Si", 0.8324, 0.1728, 0.5787], ["C", 0.1667, 0.6707, 0.564], ["C", 0.3301, 0.0013, 0.5645], ["C", 0.1647, 0.169, 0.5624], ["C", 0.3349, 0.5057, 0.5627], ["C", 0.5016, 0.8366, 0.564], ["C", 0.4959, 0.332, 0.5619], ["C", 0.6684, 0.6684, 0.5637], ["C", 0.8307, 0.0023, 0.5646], ["C", 0.6637, 0.1652, 0.5631], ["C", 0.8314, 0.496, 0.5646], ["C", 0.9961, 0.8335, 0.5657], ["C", 0.0023, 0.3353, 0.5636], ["Si", 0.1668, 0.6683, 0.5242], ["Si", 0.3319, 0.9994, 0.5244], ["Si", 0.1653, 0.1661, 0.5234], ["Si", 0.3329, 0.5011, 0.5225], ["Si", 0.5009, 0.8349, 0.5242], ["Si", 0.4992, 0.332, 0.5222], ["Si", 0.6682, 0.6683, 0.5231], ["Si", 0.8323, 0.0007, 0.5246], ["Si", 0.6667, 0.1659, 0.5239], ["Si", 0.8337, 0.4993, 0.5243], ["Si", 0.9995, 0.833, 0.525], ["Si", 0.9996, 0.3326, 0.524], ["C", 0.1667, 0.5, 0.5105], ["C", 0.3333, 0.8333, 0.5105], ["C", 0.1667, 1.0, 0.5105], ["C", 0.3333, 0.3333, 0.5105], ["C", 0.5, 0.6667, 0.5105], ["C", 0.5, 0.1667, 0.5105], ["C", 0.6667, 0.5, 0.5105], ["C", 0.8333, 0.8333, 0.5105], ["C", 0.6667, 1.0, 0.5105], ["C", 0.8333, 0.3333, 0.5105], ["C", 0.0, 0.6667, 0.5105], ["C", 0.0, 0.1667, 0.5105], ["Si", 0.1667, 0.5, 0.4706], ["Si", 0.3333, 0.8333, 0.4706], ["Si", 0.1667, 1.0, 0.4706], ["Si", 0.3333, 0.3333, 0.4706], ["Si", 0.5, 0.6667, 0.4706], ["Si", 0.5, 0.1667, 0.4706], ["Si", 0.6667, 0.5, 0.4706], ["Si", 0.8333, 0.8333, 0.4706], ["Si", 0.6667, 1.0, 0.4706], ["Si", 0.8333, 0.3333, 0.4706], ["Si", 0.0, 0.6667, 0.4706], ["Si", 0.0, 0.1667, 0.4706], ["C", 0.1667, 0.6667, 0.4574], ["C", 0.3333, 0.0, 0.4574], ["C", 0.1667, 0.1667, 0.4574], ["C", 0.3333, 0.5, 0.4574], ["C", 0.5, 0.8333, 0.4574], ["C", 0.5, 0.3333, 0.4574], ["C", 0.6667, 0.6667, 0.4574], ["C", 0.8333, 0.0, 0.4574], ["C", 0.6667, 0.1667, 0.4574], ["C", 0.8333, 0.5, 0.4574], ["C", 0.0, 0.8333, 0.4574], ["C", 0.0, 0.3333, 0.4574], ["Si", 0.1667, 0.6667, 0.4176], ["Si", 0.3333, 0.0, 0.4176], ["Si", 0.1667, 0.1667, 0.4176], ["Si", 0.3333, 0.5, 0.4176], ["Si", 0.5, 0.8333, 0.4176], ["Si", 0.5, 0.3333, 0.4176], ["Si", 0.6667, 0.6667, 0.4176], ["Si", 0.8333, 0.0, 0.4176], ["Si", 0.6667, 0.1667, 0.4176], ["Si", 0.8333, 0.5, 0.4176], ["Si", 0.0, 0.8333, 0.4176], ["Si", 0.0, 0.3333, 0.4176], ["C", 1.0, 0.5, 0.4045], ["C", 0.1667, 0.8333, 0.4045], ["C", 0.0, 0.0, 0.4045], ["C", 0.1667, 0.3333, 0.4045], ["C", 0.3333, 0.6667, 0.4045], ["C", 0.3333, 0.1667, 0.4045], ["C", 0.5, 0.5, 0.4045], ["C", 0.6667, 0.8333, 0.4045], ["C", 0.5, 1.0, 0.4045], ["C", 0.6667, 0.3333, 0.4045], ["C", 0.8333, 0.6667, 0.4045], ["C", 0.8333, 0.1667, 0.4045], ["Si", 1.0, 0.5, 0.3647], ["Si", 0.1667, 0.8333, 0.3647], ["Si", 0.0, 0.0, 0.3647], ["Si", 0.1667, 0.3333, 0.3647], ["Si", 0.3333, 0.6667, 0.3647], ["Si", 0.3333, 0.1667, 0.3647], ["Si", 0.5, 0.5, 0.3647], ["Si", 0.6667, 0.8333, 0.3647], ["Si", 0.5, 1.0, 0.3647], ["Si", 0.6667, 0.3333, 0.3647], ["Si", 0.8333, 0.6667, 0.3647], ["Si", 0.8333, 0.1667, 0.3647], ["C", 0.1667, 0.6667, 0.3514], ["C", 0.3333, 0.0, 0.3514], ["C", 0.1667, 0.1667, 0.3514], ["C", 0.3333, 0.5, 0.3514], ["C", 0.5, 0.8333, 0.3514], ["C", 0.5, 0.3333, 0.3514], ["C", 0.6667, 0.6667, 0.3514], ["C", 0.8333, 0.0, 0.3514], ["C", 0.6667, 0.1667, 0.3514], ["C", 0.8333, 0.5, 0.3514], ["C", 0.0, 0.8333, 0.3514], ["C", 0.0, 0.3333, 0.3514], ["H", 0.1667, 0.6667, 0.3289], ["H", 0.3333, 0.0, 0.3289], ["H", 0.1667, 0.1667, 0.3289], ["H", 0.3333, 0.5, 0.3289], ["H", 0.5, 0.8333, 0.3289], ["H", 0.5, 0.3333, 0.3289], ["H", 0.6667, 0.6667, 0.3289], ["H", 0.8333, 0.0, 0.3289], ["H", 0.6667, 0.1667, 0.3289], ["H", 0.8333, 0.5, 0.3289], ["H", 0.0, 0.8333, 0.3289], ["H", 0.0, 0.3333, 0.3289], ["Si", 0.0015, 0.4999, 0.9995], ["Si", 0.1696, 0.83, 0.0007], ["Si", 0.0031, 0.9986, 0.9998], ["Si", 0.1669, 0.3372, 0.0005], ["Si", 0.3407, 0.665, 0.0019], ["Si", 0.3303, 0.1645, 0.9992], ["Si", 0.4969, 0.4983, 0.9992], ["Si", 0.6678, 0.8313, 0.0086], ["Si", 0.5015, 0.9981, 0.998], ["Si", 0.667, 0.3309, 0.9952], ["Si", 0.8341, 0.6662, 0.9999], ["Si", 0.828, 0.1568, 0.9961], ["C", 0.17, 0.664, 0.0135], ["C", 0.3355, 0.9993, 0.0124], ["C", 0.1661, 0.1668, 0.0131], ["C", 0.3348, 0.4982, 0.0145], ["C", 0.503, 0.836, 0.0145], ["C", 0.5005, 0.3315, 0.0113], ["C", 0.6664, 0.6634, 0.0137], ["C", 0.8362, 0.9985, 0.0131], ["C", 0.6665, 0.165, 0.0111], ["C", 0.8325, 0.4984, 0.0118], ["C", 0.0016, 0.8317, 0.013], ["C", 0.9949, 0.329, 0.0122], ["Si", 0.1666, 0.6653, 0.053], ["Si", 0.3345, 0.0007, 0.0524], ["Si", 0.167, 0.1667, 0.0527], ["Si", 0.333, 0.4987, 0.0533], ["Si", 0.5001, 0.8346, 0.0542], ["Si", 0.5, 0.3324, 0.0518], ["Si", 0.6664, 0.6652, 0.0539], ["Si", 0.8346, 0.001, 0.0536], ["Si", 0.6667, 0.1674, 0.0515], ["Si", 0.8329, 0.4989, 0.052], ["Si", 0.0007, 0.833, 0.0528], ["Si", 0.9979, 0.3323, 0.0521], ["C", 0.1667, 0.5, 0.0661], ["C", 0.3333, 0.8333, 0.0661], ["C", 0.1667, 1.0, 0.0661], ["C", 0.3333, 0.3333, 0.0661], ["C", 0.5, 0.6667, 0.0661], ["C", 0.5, 0.1667, 0.0661], ["C", 0.6667, 0.5, 0.0661], ["C", 0.8333, 0.8333, 0.0661], ["C", 0.6667, 1.0, 0.0661], ["C", 0.8333, 0.3333, 0.0661], ["C", 0.0, 0.6667, 0.0661], ["C", 0.0, 0.1667, 0.0661], ["Si", 0.1667, 0.5, 0.106], ["Si", 0.3333, 0.8333, 0.106], ["Si", 0.1667, 1.0, 0.106], ["Si", 0.3333, 0.3333, 0.106], ["Si", 0.5, 0.6667, 0.106], ["Si", 0.5, 0.1667, 0.106], ["Si", 0.6667, 0.5, 0.106], ["Si", 0.8333, 0.8333, 0.106], ["Si", 0.6667, 1.0, 0.106], ["Si", 0.8333, 0.3333, 0.106], ["Si", 0.0, 0.6667, 0.106], ["Si", 0.0, 0.1667, 0.106], ["C", 0.1667, 0.6667, 0.1192], ["C", 0.3333, 0.0, 0.1192], ["C", 0.1667, 0.1667, 0.1192], ["C", 0.3333, 0.5, 0.1192], ["C", 0.5, 0.8333, 0.1192], ["C", 0.5, 0.3333, 0.1192], ["C", 0.6667, 0.6667, 0.1192], ["C", 0.8333, 0.0, 0.1192], ["C", 0.6667, 0.1667, 0.1192], ["C", 0.8333, 0.5, 0.1192], ["C", 0.0, 0.8333, 0.1192], ["C", 0.0, 0.3333, 0.1192], ["Si", 0.1667, 0.6667, 0.1589], ["Si", 0.3333, 0.0, 0.1589], ["Si", 0.1667, 0.1667, 0.1589], ["Si", 0.3333, 0.5, 0.1589], ["Si", 0.5, 0.8333, 0.1589], ["Si", 0.5, 0.3333, 0.1589], ["Si", 0.6667, 0.6667, 0.1589], ["Si", 0.8333, 0.0, 0.1589], ["Si", 0.6667, 0.1667, 0.1589], ["Si", 0.8333, 0.5, 0.1589], ["Si", 0.0, 0.8333, 0.1589], ["Si", 0.0, 0.3333, 0.1589], ["C", 1.0, 0.5, 0.1721], ["C", 0.1667, 0.8333, 0.1721], ["C", 0.0, 0.0, 0.1721], ["C", 0.1667, 0.3333, 0.1721], ["C", 0.3333, 0.6667, 0.1721], ["C", 0.3333, 0.1667, 0.1721], ["C", 0.5, 0.5, 0.1721], ["C", 0.6667, 0.8333, 0.1721], ["C", 0.5, 1.0, 0.1721], ["C", 0.6667, 0.3333, 0.1721], ["C", 0.8333, 0.6667, 0.1721], ["C", 0.8333, 0.1667, 0.1721], ["Si", 1.0, 0.5, 0.2119], ["Si", 0.1667, 0.8333, 0.2119], ["Si", 0.0, 0.0, 0.2119], ["Si", 0.1667, 0.3333, 0.2119], ["Si", 0.3333, 0.6667, 0.2119], ["Si", 0.3333, 0.1667, 0.2119], ["Si", 0.5, 0.5, 0.2119], ["Si", 0.6667, 0.8333, 0.2119], ["Si", 0.5, 1.0, 0.2119], ["Si", 0.6667, 0.3333, 0.2119], ["Si", 0.8333, 0.6667, 0.2119], ["Si", 0.8333, 0.1667, 0.2119], ["C", 0.1667, 0.6667, 0.2252], ["C", 0.3333, 0.0, 0.2252], ["C", 0.1667, 0.1667, 0.2252], ["C", 0.3333, 0.5, 0.2252], ["C", 0.5, 0.8333, 0.2252], ["C", 0.5, 0.3333, 0.2252], ["C", 0.6667, 0.6667, 0.2252], ["C", 0.8333, 0.0, 0.2252], ["C", 0.6667, 0.1667, 0.2252], ["C", 0.8333, 0.5, 0.2252], ["C", 0.0, 0.8333, 0.2252], ["C", 0.0, 0.3333, 0.2252], ["H", 0.1667, 0.6667, 0.2477], ["H", 0.3333, 0.0, 0.2477], ["H", 0.1667, 0.1667, 0.2477], ["H", 0.3333, 0.5, 0.2477], ["H", 0.5, 0.8333, 0.2477], ["H", 0.5, 0.3333, 0.2477], ["H", 0.6667, 0.6667, 0.2477], ["H", 0.8333, 0.0, 0.2477], ["H", 0.6667, 0.1667, 0.2477], ["H", 0.8333, 0.5, 0.2477], ["H", 0.0, 0.8333, 0.2477], ["H", 0.0, 0.3333, 0.2477], ["La", 0.3878, 0.1306, 0.7808], ["O", 0.0081, 0.0299, 0.6113], ["O", 0.2022, 0.4126, 0.7955], ["Y", 0.3974, 0.8347, 0.8778], ["O", 0.4257, 0.7268, 0.8402], ["O", 0.4944, 0.0021, 0.612], ["Y", 0.0614, 0.8311, 0.8159], ["La", 0.4734, 0.5824, 0.635], ["O", 0.4748, 0.0737, 0.8713], ["La", 0.0325, 0.2797, 0.6426], ["O", 0.7981, 0.1651, 0.837], ["O", 0.5681, 0.1689, 0.7358], ["O", 0.5096, 0.5174, 0.9656], ["O", 0.1707, 0.5904, 0.7392], ["O", 0.2239, 0.7667, 0.6861], ["O", 0.1818, 0.7191, 0.8022], ["O", 0.3045, 0.113, 0.6905], ["O", 0.8271, 0.3415, 0.8903], ["O", 0.5817, 0.0675, 0.6749], ["O", 0.9082, 0.8756, 0.7201], ["La", 0.0157, 0.8339, 0.9347], ["O", 0.825, 0.1202, 0.7228], ["O", 0.6222, 0.3061, 0.6092], ["O", 0.3778, 0.6832, 0.9689], ["O", 0.6787, 0.8928, 0.773], ["La", 0.5552, 0.4563, 0.7058], ["Y", 0.8024, 0.4437, 0.634], ["Y", 0.6517, 0.9119, 0.9352], ["O", 0.6239, 0.3691, 0.6689], ["La", 0.3054, 0.4549, 0.8889], ["Y", 0.7117, 0.8932, 0.7042], ["Y", 0.1503, 0.1977, 0.938], ["O", 0.4983, 0.9809, 0.9632], ["Y", 0.8568, 0.8515, 0.8751], ["La", 0.661, 0.2638, 0.8465], ["N", 0.8329, 0.1921, 0.6145], ["La", 0.2465, 0.072, 0.8715], ["O", 0.4434, 0.7304, 0.9119], ["La", 0.1701, 0.5424, 0.8297], ["O", 0.262, 0.8932, 0.9104], ["O", 0.9467, 0.436, 0.6677], ["La", 0.4342, 0.1443, 0.6438], ["O", 0.0131, 0.5045, 0.6116], ["La", 0.4544, 0.1272, 0.9315], ["N", 0.8174, 0.6632, 0.9027], ["La", 0.1153, 0.1212, 0.7135], ["Y", 0.3233, 0.614, 0.7019], ["O", 0.8236, 0.6725, 0.9654], ["N", 0.6704, 0.3311, 0.9583], ["O", 0.27, 0.3894, 0.7192], ["N", 0.8086, 0.6375, 0.6154], ["La", 0.8167, 0.4817, 0.7825], ["Y", 0.875, 0.3237, 0.9385], ["Y", 0.1067, 0.3635, 0.7556], ["Y", 0.8869, 0.9044, 0.7678], ["O", 0.2656, 0.9092, 0.7471], ["O", 0.5999, 0.3221, 0.8015], ["La", 0.8944, 0.8472, 0.64], ["Y", 0.9189, 0.1939, 0.8783], ["O", 0.0085, 0.5085, 0.9647], ["N", 0.3562, 0.2827, 0.9063], ["O", 0.897, 0.5151, 0.833], ["O", 0.3136, 0.1547, 0.9646], ["O", 0.1732, 0.3551, 0.9669], ["O", 0.5144, 0.009, 0.7926], ["Y", 0.7026, 0.1089, 0.7614], ["O", 0.3257, 0.1871, 0.6099], ["N", 0.7331, 0.9676, 0.892], ["O", 0.1626, 0.8316, 0.6143], ["N", 0.8937, 0.9283, 0.8203], ["O", 0.9426, 0.734, 0.7735], ["O", 0.1362, 0.2949, 0.8542], ["Y", 0.1758, 0.6662, 0.6416], ["N", 0.6637, 0.8151, 0.6154], ["Y", 0.095, 0.1695, 0.8128], ["O", 0.0456, 0.8167, 0.8609], ["La", 0.2296, 0.6717, 0.9376], ["O", 0.0343, 0.0192, 0.9011], ["N", 0.8139, 0.1241, 0.9604], ["Y", 0.6688, 0.0031, 0.6374], ["O", 0.2003, 0.36, 0.6095], ["O", 0.4864, 0.8339, 0.7232], ["O", 0.0037, 0.9982, 0.9653], ["La", 0.3646, 0.7785, 0.77], ["La", 0.7692, 0.2903, 0.7008], ["O", 0.8896, 0.3227, 0.7697], ["Y", 0.4028, 0.9814, 0.708], ["N", 0.561, 0.6523, 0.684], ["La", 0.0375, 0.7126, 0.7262], ["O", 0.1709, 0.8202, 0.9666], ["O", 0.2604, 0.5298, 0.6598], ["O", 0.3394, 0.6753, 0.6111], ["N", 0.083, 0.1301, 0.7624], ["O", 0.1739, 0.6172, 0.8794], ["La", 0.6635, 0.9213, 0.8233], ["O", 0.7893, 0.5038, 0.7267], ["Y", 0.9501, 0.5876, 0.8763], ["Y", 0.6541, 0.5113, 0.9369], ["O", 0.8466, 0.0155, 0.6668], ["O", 0.0795, 0.3333, 0.9124], ["N", 0.2331, 0.0706, 0.8197]]}, "definitions": "The barrier for holes is the channel's valence edge less the insulator's, and that for electrons is the insulator's conduction edge less the channel's. By our own rule, the glass's valence edge passes over one filled level for every 20 anions, which in oxides usually puts it 0.2 to 0.7 eV under the highest, and with nitrogen can put it further. Its conduction edge passes over up to as many empty levels that are spread over fewer than ten atoms.", "run_times": ["r²SCAN and HSE06 on the channel's crystal (8 atoms): 8 s on 16 vCPUs (Intel Xeon).", "melt, quench and vibrations of the glass with PET-MAD, 6 runs (95 atoms): 1,228 to 1,261 s each on 4 vCPUs (AMD EPYC).", "r²SCAN relaxation of the glass in the DFT code, 6 runs (95 atoms): 163 to 711 s each on 16 vCPUs (AMD EPYC, Intel Xeon).", "levels of the glass in the DFT code, once with HSE06 and twice with dielectric-dependent PBE0, 6 runs (95 atoms): 277 to 1,342 s each on 16 vCPUs (AMD EPYC, Intel Xeon).", "melt and quench of the insulator on the channel with PET-MAD, 10 runs (269 atoms): 788 to 1,867 s each on 16 vCPUs (AMD EPYC, Intel Xeon).", "r²SCAN relaxation of the stack in the DFT code, 10 runs (365 atoms): 252 to 620 s each on 16 vCPUs (AMD EPYC, Intel Xeon)."]}